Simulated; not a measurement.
{"formula": "LiCuNpO4", "space_group": "Imma", "property": "plasma frequency and Fermi velocity", "method": {"name": "r²SCAN+U (U = 1 eV on Np)", "program": "The DFT code and BoltzTraP2 26.3.1", "known_error": "In our tests on 28 metals, its plasma frequencies missed the measured ones by 13% in the median and were mostly too high, most of all in the magnets Fe and FeSn, at 1.7 and 2.6 times the measured."}, "notes": ["BoltzTraP2 interpolated the bands from 512 irreducible k-points. The sums over the Fermi surface are at 300 K, without spin–orbit coupling. The plasma frequency is Drude's, unscreened. All electrons are taken to have one mean free path λ, which isn't calculated. Correlations that make electrons heavier are left out.", "In reality an actinide's 5f bands are much changed by spin–orbit coupling and by correlation, which are left out, so these figures are only a rough guide wherever those bands reach the Fermi level.", "These figures depend on the U, and this method can leave a real Mott insulator metallic.", "These are the figures of the magnetic order that is given, and can change much with that order.", "The remaining notes are on the crystal's structure and ground state.", "r²SCAN binds monovalent Cu in oxides too weakly against divalent Cu and the metal, by about 0.1 eV for each Cu atom in our test against measurement. So it makes Cu₂O unstable against CuO and Cu, though the real one is stable.", "The ground state's moments on neptunium are the spins alone, without the orbital moments that spin–orbit coupling brings. The real moments on neptunium, and their order, may be quite different, or they may vanish.", "r²SCAN+U can choose the wrong magnetic order, or give one to a crystal that really has none."], "caution": "Some of these results are doubtful; see the notes after them.", "values": {"plasma_frequency_eV": 0.2, "rms_fermi_velocity_1e5_m_per_s": 0.95, "resistivity_times_mean_free_path_1e-16_ohm_m2": null, "lowest_plasma_frequency_eV": 0.16, "highest_plasma_frequency_eV": 0.26, "resistivity_times_mean_free_path_along_best_axis_1e-16_ohm_m2": 823, "resistivity_times_mean_free_path_along_worst_axis_1e-16_ohm_m2": null, "spin_polarisation_of_current_percent": 98}, "structure": {"cell": {"a": 6.174, "b": 7.25, "c": 7.982}, "sites": [["Li", "4e", 0, 0.25, 0.6114], ["Cu", "4c", 0.25, 0.25, 0.25], ["Np", "4a", 0, 0, 0], ["O", "8h", 0, 0.0377, 0.7714], ["O", "8i", 0.2212, 0.25, 0.0196]], "relaxed_in": "r²SCAN+U (U = 1 eV on Np)", "starting_structure": "a calculated one from the Alexandria database"}, "ground_state": {"method": "r²SCAN+U", "program": "dft", "energy_above_hull_meV_per_atom": 145, "magnetic_order": "ferromagnetic", "kind_of_order_is_decided_in_this_method": false}, "notes_on_the_results": {"notes": ["The plasma frequency is 0.26 eV along b, 0.18 along a and 0.16 along c, with a root mean square of 0.20.", "The resistivity times λ is 823 × 10⁻¹⁶ Ω m² along b, 1500 along a and 2300 along c, with a harmonic mean of 1300. A product of over 999 isn't given as a value, since it is only rough, and the k-mesh's noise can make it far too low.", "The mean plasma frequency is 0.20 eV for the majority spin and 0.02 eV for the minority spin, which add in squares. In these sums the two spins have 0.02 and 0.00 states per eV and atom. With one relaxation time, the current's spin polarisation is 98%, in favour of the majority spin.", "A plasma frequency under 0.2 eV may be mostly the k-mesh's noise.", "In this method it has few carriers, whose number rests on a slight overlap of the bands, so these figures are only rough.", "The remaining notes are on the crystal's structure and ground state.", "The magnetic order is undecided, since the lowest states are too close to rank with confidence.", "The crystal comes out as a metal with its U, which suits insulators: a U favours moments, and an order of charges or orbitals that would open a gap can be missed.", "Spin–orbit coupling takes the ground state's density of states at the Fermi level from 0.04 to 0.14 per eV per atom."]}, "run_times": {"this_property": ["r²SCAN+U single point with band energies, 5 runs (14 atoms, 8×8×8 k-mesh, spin-polarised): from 47 s (bands at 200 k-points) to 83 s (bands at 512 k-points) on 16 vCPUs (Intel Xeon), summing to 5.5 min.", "BoltzTraP2, band interpolation and Boltzmann transport, 3 runs (14 atoms, 5 bands): from 3 s (89 irreducible k-points) to 4 s (200 irreducible k-points) on 4 vCPUs (AMD EPYC), summing to 10 s.", "Together these used 89 vCPU-minutes."]}}